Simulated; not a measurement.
{"formula": "TiNi9Sb2", "space_group": "P4/mmm", "property": "electric field gradients and quadrupole couplings", "method": {"name": "r²SCAN", "program": "our DFT code", "known_error": "In our tests on 74 crystals, 83 quadrupole couplings of various elements lay typically 10% from the measured ones, and within 25% four times in five, though small ones can be far off."}, "notes": ["The gradients are for atoms at rest. Vzz is the tensor's principal value of largest size. A coupling is the size of eQVzz/h, for the isotope's tabulated quadrupole moment Q (Stone, IAEA, INDC(NDS)-0833, 2021). A site's number counts its element's sites in the structure's order.", "Spin–orbit coupling is left out, which can move the gradients at and beside Sb. In our tests it moved some heavy elements' by next to nothing, and Bi's in Bi₂Se₃ by over half.", "The gradient at Ni1, Ni2, Ni3 and Ni4 is less sure than the known error says. In our repeats of gradients over 0.3 × 10²¹ V/m² that passed our other checks, our DFT code's and VASP's sizes differed by over a quarter at 17 of 48 sites of Ni and 12 of 44 of Ir, against 4% of all others."], "caution": "Some of these results are doubtful; see the notes after them.", "structure": {"cell": {"a": 3.663, "c": 10.895}, "sites": [["Ti", "1a", 0, 0, 0], ["Ni", "1c", 0.5, 0.5, 0], ["Ni", "2e", 0, 0.5, 0.5], ["Ni", "2h", 0.5, 0.5, 0.3309], ["Ni", "4i", 0, 0.5, 0.1583], ["Sb", "2g", 0, 0, 0.3294]], "relaxed_in": "r²SCAN", "starting_structure": "a calculated one from the Alexandria database"}, "values": {"sites": {"Ti": {"Vzz_1e21_V_per_m2": 1.11, "asymmetry": 0.0, "isotope": "49Ti", "quadrupole_coupling_size_MHz": 6.64, "highest_NQR_line_MHz": 1.42}, "Ni1": {"Vzz_1e21_V_per_m2": -4.41, "asymmetry": 0.0, "isotope": "61Ni", "quadrupole_coupling_size_MHz": 17.3, "highest_NQR_line_MHz": 8.63}, "Ni2": {"Vzz_1e21_V_per_m2": -5.44, "asymmetry": 0.23, "isotope": "61Ni", "quadrupole_coupling_size_MHz": 21.3, "highest_NQR_line_MHz": 10.7}, "Ni3": {"Vzz_1e21_V_per_m2": -4.86, "asymmetry": 0.0, "isotope": "61Ni", "quadrupole_coupling_size_MHz": 19.1, "highest_NQR_line_MHz": 9.53}, "Ni4": {"Vzz_1e21_V_per_m2": -4.3, "asymmetry": 0.36, "isotope": "61Ni", "quadrupole_coupling_size_MHz": 16.8, "highest_NQR_line_MHz": 8.6}, "Sb": {"Vzz_1e21_V_per_m2": 2.54, "asymmetry": 0.0, "Vzz_axis": "along c", "isotope": "121Sb", "quadrupole_coupling_size_MHz": 33.3, "highest_NQR_line_MHz": 10.0}}}, "ground_state": {"method": "r²SCAN", "program": "our DFT code", "energy_above_hull_meV_per_atom": 31, "magnetic_order": "none"}, "notes_on_the_results": {"notes": ["By Löwdin's projections, Sb's p orbital along the axis of Vzz holds 1.21 electrons, and the two across it 1.22 each on average. These counts move charge from anions to cations, so they compare only between sites with like neighbours, and to about 0.03 electron. In our tests an imbalance of under 0.2 electron followed the gradient poorly.", "At Ti, Ni1, Ni2, Ni3 and Ni4, a coarser mesh of k-points may change the gradient by up to a quarter, or by 0.04 × 10²¹ V/m² where it is small."]}, "run_times": {"this_property": ["Our DFT code, r²SCAN single point with electric field gradients (12 atoms, 1,296 k-points): 21 s on 16 vCPUs (AMD EPYC).", "Our DFT code, r²SCAN single point with electric field gradients (12 atoms, 588 k-points): 38 s on 4 vCPUs (AMD EPYC).", "Our DFT code, r²SCAN single point (12 atoms, 588 k-points): 52 s on 4 vCPUs (AMD EPYC).", "Together these used 12 vCPU-minutes."]}}